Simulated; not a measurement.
{"formula": "Bi2IrO6", "space_group": "Pc", "property": "electronic permittivity and Born charges", "method": {"name": "HSE06 perturbation theory, with the ions held, on the structure from r²SCAN, in its magnetic order", "program": "dft", "known_error": "In our tests of HSE06 on 15 magnetic insulators, beside four in which it gave no value or didn't finish, the electronic permittivity was typically 6% from the measured one, and no crystal's mean error was much over 10%, except in two compounds of Eu, whose values were 20 and 51% too high, but no tested crystal had a moment on a 4d or 5d metal."}, "notes": ["HSE06, or a U, can also open a gap in a crystal that is really a metal, and an insulator's response then doesn't apply to it.", "The indices and the reflectance, at normal incidence, hold well below the gap and above the vibrations, and the polarisability is by Clausius and Mossotti's relation. A single permittivity is a mean over directions, and the single index and the reflectance follow from the mean electronic permittivity. The principal indices are listed lowest first, and the birefringence is their spread.", "Tensors have x along a and y in the plane of a and b, and a Born tensor is that of the atom at its site's listed position, with a row for each direction of the field. An element's sites are numbered in the structure's order.", "The structure's stability wasn't tested in HSE06.", "The remaining notes are on the crystal's structure and ground state.", "Without a U, r²SCAN can turn an insulating oxide or halide with moments into a metal.", "The magnetic orders were compared without spin–orbit coupling, which is strong on Ir, and can change which is lowest.", "r²SCAN can give a metal moments that are too large, or that the real one lacks, and can choose the wrong order."], "caution": "Some of these results are doubtful; see the notes after them.", "structure": {"cell": {"a": 8.783, "b": 5.273, "c": 5.273, "beta": 106.88}, "sites": [["Bi", "2a", 0, 0.2373, 0], ["Bi", "2a", 0.3157, 0.2637, 0.6532], ["Ir", "2a", 0.6539, 0.2494, 0.2643], ["O", "2a", 0.1525, 0.0076, 0.8086], ["O", "2a", 0.159, 0.4916, 0.3129], ["O", "2a", 0.4325, 0.3274, 0.1432], ["O", "2a", 0.6019, 0.0486, 0.5361], ["O", "2a", 0.6997, 0.4483, 0.9863], ["O", "2a", 0.874, 0.1717, 0.3788]], "relaxed_in": "r²SCAN", "starting_structure": "a guess, made by putting other elements into another crystal's structure, and relaxing or resizing it with learned potentials"}, "values": {"electronic_permittivity": 12.7, "refractive_index": 3.56, "principal_refractive_indices": [3.283, 3.677, 3.695], "birefringence": 0.412, "reflectance_below_the_gap": 0.315, "electronic_polarisability_Å3_per_formula_unit": 22.2, "electronic_permittivity_tensor": [[11.4, 0, -1.1], [0, 13.7, 0], [-1.1, 0, 12.9]], "born_charges_e": [{"site": "Bi1", "mean": 5.41, "tensor": [[6.79, 0.72, 0.35], [0.55, 4.94, 0.56], [0.57, 0.76, 4.5]]}, {"site": "Bi2", "mean": 5.57, "tensor": [[6.83, 0.98, 1.06], [0.77, 4.95, -0.15], [0.17, 0.27, 4.93]]}, {"site": "Ir", "mean": 11.27, "tensor": [[7.77, -1.1, -2.7], [2.21, 12.65, -1.1], [-2.12, 1.49, 13.4]]}, {"site": "O1", "mean": -3.68, "tensor": [[-4.88, 0.09, -0.25], [-0.38, -3.13, 0.18], [-0.24, -0.22, -3.02]]}, {"site": "O2", "mean": -3.67, "tensor": [[-4.66, -0.03, -0.74], [-0.15, -3.13, -0.42], [-0.42, 0.2, -3.21]]}, {"site": "O3", "mean": -3.21, "tensor": [[-4.28, 1.3, -1.1], [1.33, -2.72, 0.25], [-0.67, -0.18, -2.64]]}, {"site": "O4", "mean": -4.36, "tensor": [[-1.96, -0.92, 1.97], [-0.67, -5.2, 3.39], [2.15, 3.56, -5.91]]}, {"site": "O5", "mean": -4.43, "tensor": [[-1.78, -0.73, 1.82], [-0.52, -5.72, 4.01], [1.62, 3.27, -5.78]]}, {"site": "O6", "mean": -2.91, "tensor": [[-3.82, 0.98, -0.41], [1.54, -2.64, 0.43], [-1.07, 0.41, -2.26]]}]}, "ground_state": {"method": "r²SCAN", "program": "dft", "energy_above_hull_meV_per_atom": 16, "magnetic_order": "antiferromagnetic"}, "notes_on_the_results": {"notes": ["The crystal has no gap in r²SCAN, and a separate run found one of 0.63 eV in HSE06. Spin–orbit coupling, which is left out, may narrow or close this gap. In our tests on 266 insulators with bismuth, it took 0.45 eV off the gap in the median, and up to 1.7.", "Where the gap without exact exchange is narrow or closed, as it is here, HSE06's electronic permittivity can be far off. In our test on PbS, as HSE06 relaxed it, it was 24% too low.", "The remaining notes are on the crystal's structure and ground state.", "Learned potentials relaxed some other structures of this formula and put them higher, and DFT didn't calculate them, so one may still be lower."]}, "run_times": {"this_property": ["HSE06 single point (18 atoms, 36 k-points, spin-polarised): 79 s on 16 vCPUs (AMD EPYC).", "HSE06 DFPT permittivity and Born charges with their ground state (18 atoms, 36 k-points, further k-points of its own for the field's response, spin-polarised): 28 min on 32 vCPUs (AMD EPYC).", "Together these used 15 vCPU-hours."]}}